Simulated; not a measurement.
{"material": "amorphous SiO₂/largely crystalline HfO₂ with an oxide layer of Bi, at 3.6×10¹⁴ cations/cm²", "family": "thinner and thicker dipole layers between amorphous silica and largely crystalline hafnia", "design": {"dopant": "Bi", "codopant": null, "share": 50, "cations": 4}, "added_cations_1e14_per_cm2": {"Bi": 3.63}, "method": "Learned potentials made this structure. NEP89 quenched the two films, and PET-MAD relaxed them, and then, with every mass set to 25 u, melted the middle of the stack at 5000 K, held it at 3200 K for 4.5 ps, cooled it to 1400 K in 9 ps and then to 100 K, and relaxed it. r²SCAN at 500 eV (PAW, Γ point, dipole correction) then relaxed it for up to 12 steps, towards 0.12 eV/Å. Atoms tagged 0 stayed where the potentials put them, and those tagged 2 moved as one body. The undoped stacks' and crystalline oxides' values were calculated beforehand in the DFT code, with the same PAW files. A threshold shift is the vacuum step of a blank, which is the same stack with a layer of HfO₂, less this stack's. The blank's layer has as many cations as this one. What HSE06 adds to the blank is taken from a blank with eight. No cell was tested for whether bonds still join the silica to the hafnia.", "check_against_measurements": "At this dose the method failed its check. With La, Al and Y, mean shifts from the blank were 0.165 V off, where predicting no shift gives 0.166, though the three came out in the measured order. From the stack with no layer, which wasn't the check's zero, they were 0.05 V off. The measured values were interpolated or scaled from other doses, and the other elements and quantities are unchecked at this one. No measured shift was compared for Bi.", "limits": "There is no silicon channel, gate metal or fixed charge, and the layer was put at the interface by hand. The potentials have no explicit long-range electrostatics. PET-MAD's energies favour large dipoles more than r²SCAN's do, so it probably exaggerates differences between layers. The slab's free faces can set its gap. The melt's height is fixed by an assumed volume for each oxide, which the added thickness mostly repeats.", "note": "This is one small glass. Its step scatters from glass to glass by 0.6 to 1.2 V, depending on the layer, so only the mean of many is a prediction. A state's shares are as the DFT code divides it among the atoms, and another division would give other shares.", "zero_of_the_shifts": "The blank only adds HfO₂ to HfO₂, which should shift nothing, yet its vacuum step lies 0.21 ± 0.05 V from that of the stack with no layer, for an unknown cause. So the zero of these shifts is unsure by about that much, and those from the blank were mostly more negative than the measured ones.", "threshold_shift_of_all_cells_V": {"mean": -0.483, "standard_error": 0.069, "cells": 128, "mean_from_the_stack_with_no_layer": -0.269}, "r2SCAN": {"vacuum_step_hafnia_less_silica_eV": 0.155, "slab_gap_eV": 1.624, "highest_filled_state_shares": {"Si": 0.0, "O": 0.96, "Hf": 0.04, "Bi": 0.0}, "lowest_empty_state_shares": {"Si": 0.02, "O": 0.39, "Hf": 0.02, "Bi": 0.57}, "threshold_shift_V": -1.962, "largest_force_left_eV_per_angstrom": 0.494, "dopants": {"Bi": {"effective_coordination_number": 3.3, "oxygen_bond_angstrom": 2.157, "share_of_its_oxygens_on_Si": 0.54, "share_of_its_oxygens_on_Hf": 0.62}}, "Si_O_Si_bridges": 42, "oxygens_on_one_Si": 12, "O_O_bonds": 0}, "structure_from_the_learned_potentials": {"cell_angstrom": [10.5, 10.5, 28.0], "elements": "Si O O Si O O Si O O O O O O O O O O O Si Si O Si O O O O Si Si O O Si O O Si Si O Si O Si Si O O O O Si Si O O O O O O O Si Si O O O Si Si Si O O Si O O O Si O O O Si O Hf Hf O Hf O O O Hf O O Hf O O O O O O Hf Hf Hf O O O O Hf O Hf Hf O O Hf Hf O O Hf O Hf Hf O Hf O Hf O Hf O O O O O Hf O O Hf O O O Hf O O O O O O O O O O O Hf O Hf O O Bi O O O Bi Bi O Bi", "tags": "1101100101110010011011110110010001000101000001111001001000110110100010101112221221122122211212112222111212211222211211112211221211212112212211121111111111", "positions_angstrom": [[3.313, 0.649, 11.181], [3.252, 6.416, 10.054], [6.627, 9.704, 5.504], [7.724, 9.983, 11.868], [6.05, 8.35, 14.774], [6.718, 4.893, 7.698], [4.509, 2.993, 8.411], [5.881, 2.919, 9.287], [7.6, 8.615, 7.795], [0.305, 0.823, 12.561], [7.498, 4.549, 10.36], [6.983, 9.521, 10.469], [5.556, 5.339, 5.36], [1.045, 4.351, 6.021], [3.955, 10.085, 10.07], [8.348, 3.036, 8.361], [1.243, 9.675, 5.635], [8.968, 6.356, 11.515], [2.975, 5.242, 11.18], [0.204, 8.68, 6.411], [2.75, 10.106, 12.245], [6.225, 9.98, 14.655], [2.219, 1.714, 10.52], [0.573, 8.108, 10.943], [4.457, 6.346, 7.48], [8.417, 0.918, 11.5], [2.892, 5.283, 14.175], [7.862, 9.688, 6.58], [9.864, 2.401, 6.324], [1.694, 4.322, 10.726], [4.021, 10.445, 8.52], [7.293, 3.114, 5.912], [2.915, 6.08, 5.387], [1.242, 2.934, 9.995], [3.371, 5.82, 8.543], [4.822, 3.277, 6.831], [7.117, 3.914, 8.941], [9.06, 8.205, 9.693], [1.555, 5.878, 6.277], [7.444, 6.031, 11.057], [3.652, 4.265, 8.96], [3.831, 10.454, 5.4], [1.917, 5.953, 7.858], [3.85, 1.557, 8.61], [6.113, 4.17, 6.359], [10.009, 1.045, 11.175], [6.852, 6.995, 9.87], [0.001, 7.17, 13.433], [4.52, 1.519, 11.833], [1.891, 1.73, 6.253], [5.171, 9.845, 7.539], [10.295, 2.546, 10.649], [8.015, 0.734, 7.069], [0.844, 2.901, 6.757], [9.876, 7.616, 12.016], [9.223, 9.119, 5.902], [2.683, 10.059, 7.685], [0.941, 3.118, 8.371], [10.477, 8.927, 9.614], [7.508, 8.394, 9.395], [2.395, 0.167, 6.198], [4.317, 4.362, 11.31], [6.776, 10.27, 13.136], [8.362, 2.306, 6.89], [10.438, 10.489, 10.023], [4.749, 7.971, 5.481], [0.517, 7.113, 6.019], [4.431, 6.442, 5.866], [6.485, 5.944, 12.322], [0.293, 8.938, 8.018], [8.871, 8.904, 12.294], [5.069, 9.499, 5.94], [0.031, 2.314, 16.768], [1.275, 2.274, 18.508], [7.59, 8.155, 16.678], [3.606, 9.241, 20.82], [4.724, 7.493, 21.109], [6.088, 0.49, 22.581], [1.928, 9.416, 16.943], [3.605, 5.746, 20.821], [4.721, 0.492, 21.106], [8.252, 6.872, 15.29], [7.33, 10.163, 15.891], [7.387, 9.235, 22.21], [3.606, 2.244, 20.819], [10.199, 5.578, 16.941], [8.856, 5.739, 20.821], [6.133, 2.236, 20.623], [8.531, 0.486, 22.632], [10.101, 0.477, 18.704], [3.951, 7.355, 17.028], [2.138, 9.24, 22.214], [6.279, 5.902, 18.624], [3.282, 3.994, 22.633], [2.144, 4.007, 18.473], [4.676, 7.15, 18.908], [8.531, 3.984, 22.631], [4.721, 3.995, 21.107], [8.536, 7.488, 22.638], [7.384, 2.235, 22.207], [9.148, 0.546, 16.798], [9.035, 4.162, 15.093], [5.053, 4.099, 19.011], [2.136, 2.242, 22.209], [10.041, 5.858, 14.976], [0.84, 3.992, 22.583], [8.858, 9.235, 20.82], [0.653, 9.204, 18.456], [2.165, 1.379, 14.416], [9.975, 7.487, 21.112], [9.971, 3.987, 21.107], [0.887, 9.231, 20.63], [7.386, 5.736, 22.21], [7.606, 7.361, 18.425], [3.501, 0.071, 17.719], [3.288, 7.494, 22.64], [9.065, 3.785, 17.194], [10.422, 7.437, 19.061], [4.994, 0.85, 18.835], [2.108, 0.414, 19.059], [6.134, 9.234, 20.626], [6.094, 7.488, 22.583], [3.952, 2.155, 15.309], [5.379, 2.74, 16.48], [6.09, 3.99, 22.581], [2.136, 5.743, 22.213], [5.852, 6.526, 16.689], [0.883, 2.236, 20.625], [2.18, 6.914, 17.725], [6.061, 2.529, 18.338], [6.134, 5.738, 20.625], [9.942, 0.563, 14.97], [0.884, 5.736, 20.627], [10.125, 3.841, 18.94], [2.86, 1.794, 16.936], [3.282, 0.494, 22.631], [8.855, 2.235, 20.817], [7.385, 4.339, 18.009], [0.844, 7.487, 22.588], [0.84, 0.492, 22.582], [9.402, 9.048, 17.088], [0.983, 5.649, 18.551], [4.959, 0.492, 14.82], [9.972, 0.486, 21.108], [3.706, 6.373, 15.075], [1.408, 4.943, 14.726], [5.562, 3.198, 12.286], [7.939, 1.978, 17.472], [2.739, 5.864, 12.652], [4.666, 9.134, 16.958], [6.148, 6.221, 14.521], [1.45, 9.949, 13.833], [3.852, 3.881, 14.124], [0.255, 2.388, 14.335]]}, "structure_after_r2SCAN": {"cell_angstrom": [10.5, 10.5, 28.0], "elements": "Si O O Si O O Si O O O O O O O O O O O Si Si O Si O O O O Si Si O O Si O O Si Si O Si O Si Si O O O O Si Si O O O O O O O Si Si O O O Si Si Si O O Si O O O Si O O O Si O Hf Hf O Hf O O O Hf O O Hf O O O O O O Hf Hf Hf O O O O Hf O Hf Hf O O Hf Hf O O Hf O Hf Hf O Hf O Hf O Hf O O O O O Hf O O Hf O O O Hf O O O O O O O O O O O Hf O Hf O O Bi O O O Bi Bi O Bi", "tags": "1101100101110010011011110110010001000101000001111001001000110110100010101112221221122122211212112222111212211222211211112211221211212112212211121111111111", "positions_angstrom": [[3.272, 0.758, 11.111], [3.258, 6.444, 10.037], [6.627, 9.704, 5.504], [7.505, 10.234, 11.665], [5.493, 8.923, 14.495], [6.718, 4.893, 7.698], [4.509, 2.993, 8.411], [5.867, 2.967, 9.322], [7.6, 8.615, 7.795], [0.029, 0.889, 12.443], [7.594, 4.614, 10.293], [6.815, 9.653, 10.284], [5.556, 5.339, 5.36], [1.045, 4.351, 6.021], [3.833, 10.08, 10.06], [8.348, 3.036, 8.361], [1.243, 9.675, 5.635], [8.933, 6.525, 11.604], [2.855, 5.354, 11.217], [0.204, 8.68, 6.411], [2.732, 10.383, 12.32], [5.904, 10.494, 14.384], [2.129, 1.776, 10.472], [0.447, 8.391, 11.011], [4.457, 6.346, 7.48], [8.226, 1.127, 11.217], [2.39, 5.756, 14.194], [7.862, 9.688, 6.58], [9.864, 2.401, 6.324], [1.632, 4.421, 10.661], [4.021, 10.445, 8.52], [7.293, 3.114, 5.912], [2.915, 6.08, 5.387], [1.187, 3.017, 9.991], [3.371, 5.82, 8.543], [4.822, 3.277, 6.831], [7.117, 3.914, 8.941], [8.994, 8.283, 9.699], [1.555, 5.878, 6.277], [7.464, 6.039, 11.106], [3.652, 4.265, 8.96], [3.831, 10.454, 5.4], [1.917, 5.953, 7.858], [3.85, 1.557, 8.61], [6.113, 4.17, 6.359], [9.845, 1.192, 11.031], [6.811, 7.053, 9.98], [-0.285, 7.698, 13.544], [4.541, 1.666, 11.491], [1.891, 1.73, 6.253], [5.171, 9.845, 7.539], [10.213, 2.698, 10.599], [8.015, 0.734, 7.069], [0.844, 2.901, 6.757], [9.696, 7.917, 12.04], [9.223, 9.119, 5.902], [2.683, 10.059, 7.685], [0.941, 3.118, 8.371], [10.385, 9.063, 9.594], [7.437, 8.427, 9.395], [2.395, 0.167, 6.198], [4.152, 4.461, 11.542], [6.564, 10.674, 12.888], [8.362, 2.306, 6.89], [10.267, 10.655, 9.843], [4.749, 7.971, 5.481], [0.517, 7.113, 6.019], [4.431, 6.442, 5.866], [6.552, 5.707, 12.357], [0.293, 8.938, 8.018], [8.577, 9.129, 12.158], [5.069, 9.499, 5.94], [-0.313, 2.772, 16.606], [0.914, 2.552, 18.406], [6.854, 8.663, 16.649], [3.236, 9.637, 20.729], [4.353, 7.889, 21.018], [5.718, 0.886, 22.49], [1.967, 9.316, 17.217], [3.234, 6.142, 20.729], [4.351, 0.888, 21.015], [7.644, 7.359, 15.198], [7.002, 10.648, 15.614], [7.017, 9.631, 22.118], [3.236, 2.64, 20.727], [9.706, 6.014, 16.906], [8.486, 6.135, 20.729], [5.762, 2.632, 20.531], [8.161, 0.882, 22.54], [9.792, 0.92, 18.572], [3.401, 7.789, 16.917], [1.768, 9.636, 22.122], [5.748, 6.271, 18.493], [2.912, 4.39, 22.541], [1.773, 4.243, 18.514], [4.162, 7.553, 18.786], [8.161, 4.38, 22.539], [4.351, 4.391, 21.015], [8.166, 7.884, 22.546], [7.013, 2.631, 22.116], [8.745, 0.887, 16.649], [8.592, 4.575, 15.04], [4.655, 4.472, 18.928], [1.765, 2.638, 22.117], [9.487, 6.337, 14.977], [0.469, 4.388, 22.491], [8.488, 9.631, 20.729], [0.331, 9.619, 18.418], [1.859, 1.855, 14.227], [9.605, 7.883, 21.021], [9.601, 4.383, 21.016], [0.516, 9.627, 20.538], [7.016, 6.132, 22.118], [7.064, 7.748, 18.313], [3.346, 0.38, 17.704], [2.917, 7.89, 22.548], [8.646, 4.182, 17.115], [10.259, 7.832, 18.929], [4.686, 1.213, 18.84], [1.795, 0.725, 18.925], [5.764, 9.63, 20.534], [5.724, 7.884, 22.492], [3.584, 2.606, 15.25], [4.976, 2.963, 16.544], [5.719, 4.386, 22.49], [1.765, 6.139, 22.121], [5.325, 6.923, 16.502], [0.512, 2.632, 20.533], [1.936, 6.606, 17.249], [5.771, 2.93, 18.335], [5.764, 6.134, 20.533], [9.781, 0.863, 14.953], [0.514, 6.132, 20.536], [9.736, 4.238, 18.835], [2.488, 1.928, 16.782], [2.912, 0.89, 22.54], [8.485, 2.631, 20.726], [6.966, 4.743, 17.936], [0.474, 7.883, 22.496], [0.47, 0.888, 22.491], [8.898, 9.471, 17.095], [0.605, 5.916, 18.455], [4.739, 1.13, 14.458], [9.602, 0.882, 21.016], [3.148, 7.029, 14.892], [0.86, 5.414, 14.637], [5.652, 3.251, 12.12], [7.602, 2.355, 17.423], [2.403, 6.09, 12.572], [4.698, 9.529, 16.926], [5.595, 6.806, 14.335], [1.257, 10.312, 13.766], [3.34, 4.426, 14.443], [-0.069, 2.794, 14.349]]}, "run_times": ["melt and quench of 2 cells with the learned potential PET-MAD, 64 runs (154 atoms): 1,754 to 5,091 s each on 4 vCPUs (AMD EPYC, Intel Xeon).", "r²SCAN relaxation, 128 runs (154 atoms): 95 to 1,143 s each on 16 vCPUs (AMD EPYC, Intel Xeon).", "HSE06 single point, 4 runs (154 atoms): 344 to 1,081 s each on 16 vCPUs (AMD EPYC, Intel Xeon)."]}